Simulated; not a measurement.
{"formula": "FeRh5Ga4", "space_group": "P4/mmm", "property": "electric field gradients and quadrupole couplings", "method": {"name": "r²SCAN", "program": "dft", "known_error": "In our tests on 74 crystals, none a known magnet or with a U, 83 quadrupole couplings lay typically 10% from the measured ones, but small ones can be far off, and in four salts with nearly degenerate d orbitals Fe's Mössbauer splittings were mostly 1.6 to 3 times too large."}, "notes": ["The gradients are for atoms at rest. Vzz is the tensor's principal value of largest size. A coupling is the size of eQVzz/h, for the isotope's tabulated quadrupole moment Q (Stone, IAEA, INDC(NDS)-0833, 2021). A site's number counts its element's sites in the structure's order.", "The gradients are those of the magnetic state, whose order, uneven filling of the orbitals or slight distortion can give a site a gradient or an asymmetry that the structure's symmetry forbids. Where it makes a site's atoms differ, the largest is given. An NQR line leaves out the hyperfine field of that order, which would split it.", "The remaining notes are on the crystal's structure and ground state.", "r²SCAN puts the magnetic metals Cr, Fe and Co too low in energy beside many of their compounds, so one that has been made can seem unstable, most of all where that element is among its competing phases.", "r²SCAN can give a metal moments that are too large, or that the real one lacks, and can choose the wrong order."], "caution": "Some of these results are doubtful; see the notes after them.", "structure": {"cell": {"a": 3, "c": 14.984}, "sites": [["Fe", "1a", 0, 0, 0], ["Rh", "1d", 0.5, 0.5, 0.5], ["Rh", "2h", 0.5, 0.5, 0.1005], ["Rh", "2h", 0.5, 0.5, 0.3004], ["Ga", "2g", 0, 0, 0.1979], ["Ga", "2g", 0, 0, 0.3995]], "relaxed_in": "r²SCAN", "starting_structure": "a calculated one from the Alexandria database"}, "values": {"sites": {"Fe": {"Vzz_1e21_V_per_m2": 1.21, "asymmetry": 0.0}, "Rh1": {"Vzz_1e21_V_per_m2": -0.61, "asymmetry": 0.0}, "Rh2": {"Vzz_1e21_V_per_m2": -2.1, "asymmetry": 0.0}, "Rh3": {"Vzz_1e21_V_per_m2": -0.78, "asymmetry": 0.0}, "Ga1": {"Vzz_1e21_V_per_m2": -0.97, "asymmetry": 0.0, "Vzz_axis": "along c", "isotope": "69Ga", "quadrupole_coupling_size_MHz": 4.0, "highest_NQR_line_MHz": 2.0}, "Ga2": {"Vzz_1e21_V_per_m2": 0.01}}}, "ground_state": {"method": "r²SCAN", "program": "dft", "energy_above_hull_meV_per_atom": 17, "magnetic_order": "antiferromagnetic"}, "notes_on_the_results": {"notes": ["By Löwdin's projections, Ga1's p orbital along the axis of Vzz holds 0.80 electrons, and the two across it 0.73 each on average; Ga2's p orbital along the axis of Vzz holds 0.72 electrons, and the two across it 0.72 each on average. These counts move charge from anions to cations, so they compare only between sites with like neighbours, and to about 0.03 electron. In our tests an imbalance of under 0.2 electron followed the gradient poorly.", "At Fe, Rh1, Rh2 and Rh3, a coarser mesh of k-points may change the gradient by up to a quarter, or by 0.04 × 10²¹ V/m² where it is small.", "At Ga2 the asymmetry comes out as 0.00, with Vzz along c, and 69Ga's coupling and highest NQR line as 0.036 and 0.018 MHz. Only Vzz is given as a value, and it shows only that the gradient is near zero, since in a metal so small a one may be mostly the k-mesh's noise."]}, "run_times": {"this_property": ["r²SCAN single point with electric field gradients, 2 runs (20 atoms, spin-polarised): 70 s (324 k-points) and 2.1 min (900 k-points) on 16 vCPUs (AMD EPYC).", "r²SCAN single point (20 atoms, 324 k-points, spin-polarised): 78 s on 16 vCPUs (AMD EPYC).", "Together these used 73 vCPU-minutes."]}}